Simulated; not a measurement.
{"formula": "Ba4Rh2In3", "space_group": "C2/m", "property": "orbital make-up of the electronic states", "method": {"name": "r²SCAN, with Löwdin's projections of the states", "program": "our DFT code", "known_error": "In our tests on 61 crystals, our DFT code and VASP agreed within 0.05 eV on a centre and 1 point on a share nine times in ten, but another choice of orbitals often changes a share by 10 to 60% of itself, and typically moves a centre by 0.1 eV, or by 0.3 for an early metal's d and 0.7 for a metal's p."}, "notes": ["Our DFT code projects the states on free atoms' orbitals, made orthogonal by Löwdin's method, and our own script averages over energy, so counts and shares are approximate.", "A shell's centre is the mean energy of the middle 80% of its filled states, over all its element's atoms, and its marks are the means around their 10% and 90% points. Its count includes its share of the bonds, so a formally empty shell has one too.", "Energies are from the Fermi level, and states are counted down to −12 eV, or −17 for Ba 5p, In 5s and In 5p. A shell may have gaps between its marks, so its centre is a mean and needn't be a level. Weight in a distant band can pull a mark far out, and the centre too.", "Densities of states are of both spins, and are converged to about 5%, except beside narrow peaks and in dips. Those at the Fermi level are averaged over about 0.1 eV, so beside a steep edge they take in its tail.", "The rest of the states lies in shells that aren't named, such as most elements' outer s, or in no orbital, as between the atoms. Most metals' empty p shells aren't projected on, so their neighbours' counts and shares take in part of that weight.", "The empty d shell of Ba is projected on for the shares, and not for the counts.", "The d shell of Ba is wide enough to take in part of the neighbours' states, so its weight at the Fermi level can be too high.", "These states are calculated without spin–orbit coupling, which would split Ba 5p and In 5p."], "caution": "The crystal's structure or ground state is in some doubt; see the notes after the results.", "structure": {"cell": {"a": 18.195, "b": 4.273, "c": 8.428, "beta": 113.65}, "sites": [["Ba", "4i", 0.2225, 0, 0.1798], ["Ba", "4i", 0.4253, 0, 0.6159], ["Rh", "4i", 0.42, 0, 0.0604], ["In", "2a", 0, 0, 0], ["In", "4i", 0.0993, 0, 0.7502]], "relaxed_in": "r²SCAN", "starting_structure": "a calculated one from the Alexandria database"}, "values": {"filled_shells": {"Ba 5p": {"electrons_per_atom": 5.9, "centre_eV": -14.15, "lower_mark_eV": -14.6, "upper_mark_eV": -13.9}, "Rh 4d": {"electrons_per_atom": 8.7, "centre_eV": -1.95, "lower_mark_eV": -2.9, "upper_mark_eV": -1.1}, "In 5s": {"electrons_per_atom": 1.5, "centre_eV": -5.4, "lower_mark_eV": -6.9, "upper_mark_eV": -2.3}, "In 5p": {"electrons_per_atom": 2.5, "centre_eV": -1.82, "lower_mark_eV": -6.1, "upper_mark_eV": -0.3}}, "states_at_the_fermi_level_per_eV_per_atom": 0.58, "mean_states_per_eV_per_atom_in_ranges_from_the_fermi_level": {"−1.5 to 0 eV": 0.67, "−0.3 to 0 eV": 0.59, "0 to 0.3 eV": 0.63, "0 to 1.5 eV": 0.85}, "shares_at_the_fermi_level_percent": {"Ba 5d": 41, "In 5p": 26, "Rh 4d": 17, "In 5s": 3, "the rest": 12}, "states_at_the_fermi_level_per_eV_per_atom_of_its_element": {"Ba 5d": 0.54, "Rh 4d": 0.45, "In 5s": 0.047, "In 5p": 0.46}}, "ground_state": {"method": "r²SCAN", "program": "our DFT code", "energy_above_hull_meV_per_atom": 23, "magnetic_order": "ferromagnetic", "kind_of_order_is_decided_in_this_method": false}, "notes_on_the_results": {"notes": ["Within 1.5 eV of the Fermi level the density of states, per eV and atom and averaged over about 0.1 eV, is highest (1.35) at the lower end of that range. Within 1.5 eV of the Fermi level it is lowest (0.49) at −1.10 eV.", "The remaining notes are on the crystal's structure and ground state.", "The magnetic order is undecided, since no order with opposed spins was tried. DFT often gives a metal weak moments that the real one lacks, so this one's may not be real."]}, "run_times": {"this_property": ["Our DFT code, r²SCAN single point with density of states, 4 runs (9 atoms, 405 k-points, 2,304-point k-mesh for the density of states, spin-polarised): 3.4 to 4.5 min each on 16 vCPUs (AMD EPYC), summing to 16 min.", "Of these, the runs added for the analysis of the shells (methods run: r²SCAN) used 2.0 vCPU-hours.", "Of these, the runs added for the analysis of the Fermi level (methods run: r²SCAN) used 2.2 vCPU-hours.", "A calculation may also rest on runs that weren't added for it."]}}